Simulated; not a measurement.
{"formula": "Zr4Au3", "space_group": "I4/mmm", "property": "orbital make-up of the electronic states", "method": {"name": "r²SCAN, with Löwdin's projections of the states", "program": "our DFT code", "known_error": "In our tests on 61 crystals, our DFT code and VASP agreed within 0.05 eV on a centre and 1 point on a share nine times in ten, but another choice of orbitals often changes a share by 10 to 60% of itself, and typically moves a centre by 0.1 eV, or by 0.3 for an early metal's d and 0.7 for a metal's p."}, "notes": ["Our DFT code projects the states on free atoms' orbitals, made orthogonal by Löwdin's method, and our own script averages over energy, so counts and shares are approximate.", "A shell's centre is the mean energy of the middle 80% of its filled states, over all its element's atoms, and its marks are the means around their 10% and 90% points. Its count includes its share of the bonds, so a formally empty shell has one too.", "Energies are from the Fermi level, and states are counted down to −12 eV, or −17 for Zr 4d. A shell may have gaps between its marks, so its centre is a mean and needn't be a level. Weight in a distant band can pull a mark far out, and the centre too.", "Densities of states are of both spins, and are converged to about 5%, except beside narrow peaks and in dips. Those at the Fermi level are averaged over about 0.1 eV, so beside a steep edge they take in its tail.", "The rest of the states lies in shells that aren't named, such as most elements' outer s, or in no orbital, as between the atoms. Most metals' empty p shells aren't projected on, so their neighbours' counts and shares take in part of that weight.", "These states are calculated without spin–orbit coupling, which would split Au 5d."], "values": {"filled_shells": {"Zr 4d": {"electrons_per_atom": 3.1, "centre_eV": -1.84, "lower_mark_eV": -5.4, "upper_mark_eV": -0.4}, "Au 5d": {"electrons_per_atom": 9.5, "centre_eV": -5.24, "lower_mark_eV": -6.4, "upper_mark_eV": -3.9}}, "states_at_the_fermi_level_per_eV_per_atom": 0.45, "mean_states_per_eV_per_atom_in_ranges_from_the_fermi_level": {"−1.5 to 0 eV": 0.87, "−0.3 to 0 eV": 0.57, "0 to 0.3 eV": 0.63, "0 to 1.5 eV": 0.85}, "shares_at_the_fermi_level_percent": {"Zr 4d": 65, "Au 5d": 5, "the rest": 30}, "states_at_the_fermi_level_per_eV_per_atom_of_its_element": {"Zr 4d": 0.51, "Au 5d": 0.053}}, "structure": {"cell": {"a": 3.461, "c": 23.903}, "sites": [["Zr", "4e", 0, 0, 0.1549], ["Zr", "4e", 0, 0, 0.427], ["Au", "2a", 0, 0, 0], ["Au", "4e", 0, 0, 0.2841]], "relaxed_in": "r²SCAN", "starting_structure": "a calculated one from the Alexandria database"}, "ground_state": {"method": "r²SCAN", "program": "our DFT code", "energy_above_hull_meV_per_atom": 21, "magnetic_order": "none"}, "notes_on_the_results": {"notes": ["Within 1.5 eV of the Fermi level the density of states, per eV and atom and averaged over about 0.1 eV, is highest (1.48) at −1.10 eV. It stays above half of that from −1.53 to −0.78 eV, which reaches beyond those 1.5 eV. Within 1.5 eV of the Fermi level it is lowest (0.45) at the Fermi level."]}, "run_times": {"this_property": ["Our DFT code, r²SCAN single point with density of states (7 atoms, 10×10×10 k-mesh, 19×19×19 k-mesh for the density of states): 28 s on 16 vCPUs (AMD EPYC)."]}}